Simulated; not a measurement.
{"formula": "C12H12BrIO2", "space_group": "P-1", "property": "orbital make-up of the electronic states", "method": {"name": "r²SCAN+rVV10, with Löwdin's projections of the states", "program": "our DFT code", "known_error": "In our tests on 61 crystals, our DFT code and VASP agreed within 0.05 eV on a centre and 1 point on a share nine times in ten, but another choice of orbitals often changes a share by 10 to 60% of itself, and typically moves a centre by 0.1 eV, or by 0.3 for an early metal's d and 0.7 for a metal's p."}, "notes": ["Our DFT code projects the states on free atoms' orbitals, made orthogonal by Löwdin's method, and our own script averages over energy, so counts and shares are approximate.", "A shell's centre is the mean energy of the middle 80% of its filled states, over all its element's atoms, and its marks are the means around their 10% and 90% points. Its count includes its share of the bonds, so a formally empty shell has one too.", "What a shell has below the lowest energy that is counted, as in the 2s bands of N, O and F, is left out, so its count can be short.", "Energies are from the valence-band top, and states are counted down to −12 eV. A shell may have gaps between its marks, so its centre is a mean and needn't be a level. Weight in a distant band can pull a mark far out, and the centre too.", "The shares of the highest filled and the lowest empty state are means over any states that are degenerate with them. Those within 0.3 eV can differ, since a flatter band nearby can outweigh that state.", "The rest of the states lies in shells that aren't named, such as most elements' outer s, or in no orbital, as between the atoms.", "These states are calculated without spin–orbit coupling, which would split Br 4p and I 5p.", "The remaining notes are on the crystal's structure and ground state.", "In a crystal of molecules, the gap in r²SCAN+rVV10 was typically 35 to 45% narrower than by G₀W₀ in our tests.", "With spin–orbit coupling a gap in r²SCAN+rVV10 is usually too narrow, so it needn't be nearer the real one than the gap without."], "values": {"filled_shells": {"C 2p": {"electrons_per_atom": 2.8, "centre_eV": -4.47, "lower_mark_eV": -9.1, "upper_mark_eV": -1.1}, "H 1s": {"electrons_per_atom": 0.7, "centre_eV": -5.32, "lower_mark_eV": -9.8, "upper_mark_eV": -2.5}, "O 2p": {"electrons_per_atom": 4.5, "centre_eV": -3.6, "lower_mark_eV": -7.9, "upper_mark_eV": -0.8}, "I 5p": {"electrons_per_atom": 5.0, "centre_eV": -0.93, "lower_mark_eV": -3.6, "upper_mark_eV": -0.1}, "Br 4p": {"electrons_per_atom": 5.0, "centre_eV": -2.0, "lower_mark_eV": -5.2, "upper_mark_eV": -0.4}}, "shares_within_0.3_eV_of_the_valence_band_top_percent": {"I 5p": 56, "C 2p": 27, "Br 4p": 12, "O 2p": 2, "H 1s": 1, "the rest": 1}, "shares_within_0.3_eV_of_the_conduction_band_bottom_percent": {"C 2p": 76, "O 2p": 15, "Br 4p": 3, "I 5p": 1, "H 1s": 1, "the rest": 5}, "shares_of_the_highest_filled_state_percent": {"I 5p": 36, "C 2p": 34, "Br 4p": 25, "O 2p": 3, "H 1s": 1, "the rest": 1}, "shares_of_the_lowest_empty_state_percent": {"C 2p": 77, "O 2p": 15, "Br 4p": 2, "H 1s": 1, "I 5p": 1, "the rest": 5}}, "structure": {"cell": {"a": 7.779, "b": 8.811, "c": 10.703, "alpha": 104.25, "beta": 109.77, "gamma": 101.25}, "sites": [["C", "2i", 0.0063, 0.2395, 0.1877], ["C", "2i", 0.0181, 0.3095, 0.4288], ["C", "2i", 0.0412, 0.325, 0.6605], ["C", "2i", 0.0471, 0.8466, 0.3475], ["C", "2i", 0.0901, 0.2083, 0.0925], ["C", "2i", 0.1174, 0.2892, 0.3325], ["C", "2i", 0.2016, 0.4287, 0.8014], ["C", "2i", 0.2082, 0.8865, 0.3027], ["C", "2i", 0.2485, 0.9429, 0.4557], ["C", "2i", 0.2859, 0.2291, 0.1439], ["C", "2i", 0.3149, 0.3142, 0.3818], ["C", "2i", 0.4012, 0.2854, 0.2876], ["H", "2i", 0.0046, 0.167, 0.9801], ["H", "2i", 0.0559, 0.0862, 0.6782], ["H", "2i", 0.0696, 0.6154, 0.3688], ["H", "2i", 0.1465, 0.7781, 0.8495], ["H", "2i", 0.1467, 0.443, 0.8836], ["H", "2i", 0.2109, 0.9772, 0.2508], ["H", "2i", 0.2615, 0.5498, 0.799], ["H", "2i", 0.2831, 0.0735, 0.5086], ["H", "2i", 0.3146, 0.3708, 0.8277], ["H", "2i", 0.3212, 0.878, 0.5197], ["H", "2i", 0.4014, 0.3544, 0.4942], ["H", "2i", 0.446, 0.6968, 0.6751], ["O", "2i", 0.1263, 0.3125, 0.5571], ["O", "2i", 0.1443, 0.6811, 0.6066], ["I", "2i", 0.3194, 0.7043, 0.215], ["Br", "2i", 0.397, 0.1717, 0.0134]], "relaxed_in": "r²SCAN+rVV10", "starting_structure": "a measured one from the Crystallography Open Database"}, "ground_state": {"method": "r²SCAN+rVV10", "program": "our DFT code", "energy_above_hull_meV_per_atom": 215, "magnetic_order": "none"}, "run_times": {"this_property": ["Our DFT code, r²SCAN+rVV10 single point with density of states (56 atoms, 36 k-points, 336-point k-mesh for the density of states): 2.3 min on 16 vCPUs (AMD EPYC)."]}}